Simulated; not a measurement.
{"subject": "Diffusion of one Al adatom on monolayer MoS₂", "series": ["Adatoms on monolayer MoS₂, in which the adatom changes", "Al adatoms on free-standing monolayers, in which the monolayer changes"], "substrate": "The cell has Mo₁₆S₃₂ and one adatom, in 12.69 × 12.69 Å at 60°, and is 18.6 Å high. The sheet is free-standing, with no atom held, and its unstrained r²SCAN+rVV10 lattice constant is 3.172 Å. The clean slab was relaxed in each semilocal method, also from one random shake, which found nothing lower by over 0.02 eV.", "method": {"r²SCAN+rVV10": "Plane-wave PAW in the DFT code, with a cutoff of 450 eV (the middle of a smooth one), 2 × 2 k-points centred on Γ, Gaussian smearing of 0.01 eV extrapolated to zero, and a dipole correction. Spin is collinear, with a free moment. Each site and saddle is converged to 0.03 eV/Å on DFT's own forces, and each saddle's DFT curvature along its path is negative or nearly zero, unless a doubt says otherwise. Forces had an SCF tolerance of 1e-6 eV an atom, which is looser than the default. Each energy had the default, and the program's search for lower electronic states.", "rev-vdW-DF2": "Converged in the same way at its own lattice constant (-0.1%), with a cutoff of 420 eV. Its points began at r²SCAN+rVV10's, and it had no search of its own for other sites or paths.", "PBEsol": "Converged in the same way at its own lattice constant (-1.0%), with a cutoff of 420 eV. Its points began at r²SCAN+rVV10's, and it had no search of its own for other sites or paths.", "HSE06+D3(BJ)": "Single points on r²SCAN+rVV10's structures, at 420 eV, with the search for lower electronic states. D3 has its published weights, under which its coefficients can jump along a path, so the barriers are HSE06's without it. Only each route's highest saddle was repeated.", "search": "The learned potential PET-MAD-S v1.6.0, corrected to this case's 39 r²SCAN+rVV10 points, proposed the structures. From 6 unlike places it found 1 site and traced 1 path between sites. Exchange with the surface's atoms isn't covered. Every energy here is DFT's, but which sites a saddle joins, and the stability of each point in other directions, rest on that corrected potential.", "left_out": "The energies have no zero-point or thermal part, and no spin–orbit coupling. The cell is neutral, and the surface has no defects but those named."}, "known_errors": ["Against 87 measured barriers on flat faces, mostly of metals, r²SCAN+rVV10's median error is 26% (0.08 eV), more often too high than too low, which misses our mark of 20%. Between cases that share an adatom or a substrate and differ by over 0.1 eV, it has the right order in 169 of 186 pairs, with a mean error of 47% of the mean difference. The measurements have errors too, and those of different laboratories sometimes differ severalfold. Only 9 of them aren't on metals (Ge(001), Si(001), TiO2(110), graphene), and there the median error is 31% (0.09 eV), or 26% in PBEsol.", "Against 26 measured adsorption energies of metal atoms, nearly all on metals, r²SCAN+rVV10's median error is 26% (0.53 eV; always guessing the measured median gives 15%), and it binds too strongly in 21. That misses our mark of 10%.", "A harder search from other starts, begun on another potential, was made for 10 random cases of this sort. It changed 1 of 8 barriers by over 0.03 eV (+0.03 eV), and 1 more had a value in only one of the searches. Rearranged structures are only met by chance, and it met one over 0.1 eV below the usual search's lowest in none of those cases. In one its lowest site was 0.4 eV (15%) higher.", "In 5 random cases on sheets, a wider cell changed barriers by a mean of 0.01 eV (2% of their mean size) and at most 0.02 eV, and adsorption energies by a mean of 0.03 eV (1% of their mean size) and at most 0.08 eV. In 1 case the larger cell gave no barrier."], "meanings": "An adsorption energy is from the clean slab and the free atom, and is negative where the atom binds. A barrier for hopping is the highest saddle on the lowest route that was found from the adatom's lowest site to a copy of it, less that site's energy. A structure counts as rearranged, and not as a site, if an atom of the slab has left its place, or if the adatom lies over 2 Å below where it would touch the slab from above (by covalent radii).", "doubts": ["Some of these results are doubtful; see the notes after them."], "energies_eV": {"barrier for hopping, in the easiest direction": {"r²SCAN+rVV10": 0.202, "rev-vdW-DF2": 0.186, "PBEsol": 0.243, "HSE06": 0.15}, "adsorption energy": {"r²SCAN+rVV10": -1.529, "rev-vdW-DF2": -1.52, "PBEsol": -1.668, "HSE06+D3(BJ)": -1.715}}, "agreement_between_methods": ["The barrier for hopping spans 0.093 eV among these 4 methods, or 48% of their mean size.", "The adsorption energy spans 0.195 eV among these 4 methods, or 12% of their mean size.", "They agree on the sign of each energy that more than one of them gives."], "rates_per_second": {"about": "At 25, 100, 250 and 400 °C, for crossing one copy of that saddle from the site that its barrier counts from, by transition-state theory with no tunnelling or recrossing. Every method takes r²SCAN+rVV10's prefactors, which treat the adatom alone, on a held slab, as a quantum harmonic oscillator. The prefactors haven't been checked against measurements, and an error of 0.1 eV in a barrier changes a rate 49-fold at 25 °C and 5.6-fold at 400 °C.", "hopping, in the easiest direction": {"prefactor": "5.7e12, 5.7e12, 5.6e12, 5.6e12 (from vibrations of 4.2, 4.2 and 5.6 THz at the site, and 3.3 and 5.4 THz across the saddle)", "note": "The barrier is under 3 kT from 400 °C in HSE06. The motion is then no longer by separate hops, and the rate is only a scale.", "r²SCAN+rVV10": "2.2e9, 1.1e10, 6.4e10, 1.7e11", "rev-vdW-DF2": "4.1e9, 1.7e10, 9.1e10, 2.3e11", "PBEsol": "4.5e8, 3.0e9, 2.6e10, 8.5e10", "HSE06": "1.7e10, 5.3e10, 2.0e11, 4.2e11", "fastest_over_slowest": "37, 18, 7.9, 5"}}, "routes_in_r²SCAN+rVV10": {"barrier for hopping, in the easiest direction": "Routes of this height span the whole plane. On the corrected potential one of them has 1 move, of 3.2 Å, and advances by (3.2, 0.0) Å."}, "sites_and_saddles_in_r²SCAN+rVV10": {"lowest site": {"place": "the site above Mo", "nearest_neighbours_A": "3 S at 2.56, 1 Mo at 3.30", "height_over_the_clean_slab's_outermost_atom_A": 1.77, "most_displaced_atom_of_the_slab": "S, by 0.04 Å", "adatom's_Bader_charge_e": 1.02, "adatom's_Hirshfeld_moment_muB": 0.0, "cell's_moment_muB": 1.0, "highest_filled_and_lowest_empty_level_at_the_sampled_k_points_from_the_vacuum_eV": {"HSE06+D3(BJ)": [-4.01, -3.79]}, "atoms_around_the_adatom_A": "Al 0.00 0.00 0.00; S -1.62 0.93 -1.75; S 0.00 -1.87 -1.75; S 1.62 0.93 -1.75; Mo 0.00 0.00 -3.30; S -3.20 -1.85 -1.76; S 3.20 -1.84 -1.76; S 0.00 3.69 -1.76"}, "saddle of the hop": {"energy_over_the_lowest_site_eV": 0.202, "place": "a hexagon's centre", "nearest_neighbours_A": "1 S at 2.50, 2 S at 2.63", "height_over_the_clean_slab's_outermost_atom_A": 1.82, "most_displaced_atom_of_the_slab": "Mo, by 0.07 Å", "adatom's_Bader_charge_e": 1.0, "adatom's_Hirshfeld_moment_muB": 0.03, "cell's_moment_muB": 1.0, "highest_filled_and_lowest_empty_level_at_the_sampled_k_points_from_the_vacuum_eV": {"r²SCAN+rVV10": [-4.05, -3.92], "HSE06+D3(BJ)": [-4.31, -3.68]}, "adatom's_rough_share_of_the_motion_along_the_path": 0.72, "atoms_around_the_adatom_A": "Al 0.00 0.00 0.00; S 0.00 1.71 -1.82; S -1.60 -1.05 -1.81; S 1.60 -1.05 -1.81; Mo -1.66 0.80 -3.37; Mo 1.66 0.80 -3.37; Mo 0.00 -1.96 -3.37; S -3.20 1.73 -1.80; S 3.20 1.73 -1.80"}}, "clean_surface": {"band_edges_on_a_Γ_centred_3x3_mesh_from_the_vacuum_eV": {"r²SCAN+rVV10": [-6.16, -4.39], "HSE06+D3(BJ)": [-6.38, -4.23]}, "the_same_at_the_k_points_of_the_adatom's_runs,_which_can_miss_the_edges": {"r²SCAN+rVV10": [-6.16, -4.21], "HSE06+D3(BJ)": [-6.42, -4.01]}}, "free_atom": {"moment_muB": {"r²SCAN+rVV10": 1.0, "rev-vdW-DF2": 1.0, "PBEsol": 1.0, "HSE06+D3(BJ)": 1.0}}, "notes_on_the_results": {"doubts": ["In r²SCAN+rVV10 the lowest site has partly filled or nearly touching levels, so the energy and moment there may depend on the cell and the k-mesh, and no polaron was sought.", "For the saddle of the hop, the program warned in PBEsol that it couldn't confirm the electronic state as the lowest.", "For the lowest site, the program warned in HSE06+D3(BJ) of changed filling."]}, "run_times": ["r²SCAN+rVV10 scan of a sheet's lattice constant in the DFT code (3 atoms): 13 s on 8 vCPUs (AMD EPYC).", "r²SCAN+rVV10 relaxation of a clean slab (48 atoms): 111 s on 16 vCPUs (AMD EPYC).", "search for sites and paths on the learned potential PET-MAD-S v1.6.0 (49 atoms): 48 s on 8 vCPUs (Intel Xeon).", "r²SCAN+rVV10 single points that steer the search in the DFT code, 4 runs (49 atoms): 63 to 583 s each on 16 vCPUs (AMD EPYC, AMD EPYC 9755, Intel Xeon, Intel Xeon 6975P-C).", "search for sites and paths on the learned potential PET-MAD-S v1.6.0, corrected to the DFT points so far, 4 runs (49 atoms): 74 to 220 s each on 8 vCPUs (AMD EPYC, Intel Xeon).", "r²SCAN+rVV10 points that settle a minimum, and its search for lower states, in the DFT code (49 atoms): 319 s on 16 vCPUs (Intel Xeon).", "r²SCAN+rVV10 points that settle a saddle, and its search for lower states, in the DFT code, 2 runs (49 atoms): 572 to 1,183 s each on 16 vCPUs (AMD EPYC, Intel Xeon).", "r²SCAN+rVV10 single point of a clean slab, with the search for lower states, in the DFT code (48 atoms): 105 s on 16 vCPUs (AMD EPYC).", "r²SCAN+rVV10 states of a free atom in the DFT code (1 atoms): 222 s on 8 vCPUs (AMD EPYC).", "r²SCAN+rVV10 single point of a clean slab, for its band edges, in the DFT code (48 atoms): 6 s on one H200.", "r²SCAN+rVV10 single points for the adatom's vibrations in the DFT code, 2 runs (49 atoms): 169 to 273 s each on 16 vCPUs (AMD EPYC, Intel Xeon Platinum 8488C).", "rev-vdW-DF2 scan of a sheet's lattice constant in the DFT code (3 atoms): 16 s on 8 vCPUs (AMD EPYC).", "rev-vdW-DF2 relaxation of a clean slab, 2 runs (48 atoms): 12 to 43 s each on 16 vCPUs (AMD EPYC).", "rev-vdW-DF2 single point of a clean slab, with the search for lower states, in the DFT code (48 atoms): 37 s on 16 vCPUs (AMD EPYC).", "rev-vdW-DF2 states of a free atom in the DFT code (1 atoms): 147 s on 8 vCPUs (AMD EPYC).", "rev-vdW-DF2 points that settle a minimum, and its search for lower states, in the DFT code (49 atoms): 219 s on 16 vCPUs (AMD EPYC).", "rev-vdW-DF2 points that settle a saddle, and its search for lower states, in the DFT code (49 atoms): 1,262 s on 16 vCPUs (Intel Xeon).", "PBEsol scan of a sheet's lattice constant in the DFT code (3 atoms): 12 s on 8 vCPUs (AMD EPYC).", "PBEsol relaxation of a clean slab, 2 runs (48 atoms): 7 to 41 s each on 16 vCPUs (AMD EPYC).", "PBEsol single point of a clean slab, with the search for lower states, in the DFT code (48 atoms): 29 s on 16 vCPUs (AMD EPYC).", "PBEsol states of a free atom in the DFT code (1 atoms): 65 s on 8 vCPUs (AMD EPYC).", "PBEsol points that settle a minimum, and its search for lower states, in the DFT code (49 atoms): 355 s on 16 vCPUs (Intel Xeon).", "PBEsol points that settle a saddle, and its search for lower states, in the DFT code (49 atoms): 787 s on 16 vCPUs (Intel Xeon).", "HSE06+D3(BJ) single point of a clean slab, with the search for lower states, in the DFT code (48 atoms): 26 s on one H100.", "HSE06+D3(BJ) states of a free atom in the DFT code (1 atoms): 56 s on 8 vCPUs (AMD EPYC).", "HSE06+D3(BJ) single point of a clean slab, for its band edges, in the DFT code (48 atoms): 9 s on one H100.", "HSE06+D3(BJ) single points, with the search for lower states, in the DFT code (49 atoms): 2,063 s on 32 vCPUs (AMD EPYC 9755)."]}